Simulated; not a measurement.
{"formula": "Nb2Mn3Ni", "space_group": "R-3m", "property": "electric field gradients and quadrupole couplings", "method": {"name": "r²SCAN", "program": "our DFT code", "known_error": "In our tests on 74 crystals, none a known magnet or with a U, 83 quadrupole couplings lay typically 10% from the measured ones, but small ones can be far off, and in four salts with nearly degenerate d orbitals Fe's Mössbauer splittings were mostly 1.6 to 3 times too large."}, "notes": ["The gradients are for atoms at rest. Vzz is the tensor's principal value of largest size. A coupling is the size of eQVzz/h, for the isotope's tabulated quadrupole moment Q (Stone, IAEA, INDC(NDS)-0833, 2021).", "The gradient at Ni is less sure than the known error says. In our repeats of gradients over 0.3 × 10²¹ V/m² that passed our other checks, our DFT code's and VASP's sizes differed by over a quarter at 17 of 48 sites of Ni and 12 of 44 of Ir, against 4% of all others.", "The remaining notes are on the crystal's structure and ground state.", "A non-collinear magnetic order, of which none was calculated, may be lower.", "r²SCAN can give a metal moments that are too large, or that the real one lacks, and can choose the wrong order.", "r²SCAN's large moments on Mn made several metals' volumes over 5% too large in our tests."], "caution": "Some of these results are doubtful; see the notes after them.", "values": {"sites": {"Nb": {"Vzz_1e21_V_per_m2": -2.24, "asymmetry": 0.35, "Vzz_axis": "towards a neighbouring Nb", "isotope": "93Nb", "quadrupole_coupling_size_MHz": 17.3, "highest_NQR_line_MHz": 2.86}, "Mn": {"Vzz_1e21_V_per_m2": -1.1, "asymmetry": 0.33, "isotope": "55Mn", "quadrupole_coupling_size_MHz": 8.76, "highest_NQR_line_MHz": 2.58}, "Ni": {"Vzz_1e21_V_per_m2": 1.81, "asymmetry": 0.69, "isotope": "61Ni", "quadrupole_coupling_size_MHz": 7.1, "highest_NQR_line_MHz": 3.82}}}, "structure": {"cell": {"a": 4.958, "c": 12.011}, "sites": [["Nb", "6c", 0, 0, 0.376], ["Mn", "9d", 0.5, 0, 0.5], ["Ni", "3a", 0, 0, 0]], "relaxed_in": "r²SCAN", "starting_structure": "a calculated one from the Alexandria database"}, "ground_state": {"method": "r²SCAN", "program": "our DFT code", "energy_above_hull_meV_per_atom": 38, "magnetic_order": "antiferromagnetic"}, "notes_on_the_results": {"notes": ["By Löwdin's projections, Nb's d orbitals hold 4.49 electrons, and dxy + dx²−y² − (dxz + dyz)/2 − dz² is −0.04, with z along the axis of Vzz. These counts move charge from anions to cations, so they compare only between sites with like neighbours, and to about 0.03 electron. A positive imbalance makes Vzz more positive, but uneven p orbitals, which aren't counted, often outweigh it.", "At Mn and Ni, a coarser mesh of k-points may change the gradient by up to a quarter, or by 0.04 × 10²¹ V/m² where it is small.", "The gradients are those of the magnetic state, whose order, uneven filling of the orbitals or slight distortion can give a site a gradient or an asymmetry that the structure's symmetry forbids. Where it makes a site's atoms differ, the largest is given. Vzz runs from −1.10 to +0.73 at Mn. An NQR line leaves out the hyperfine field of that order, which would split it.", "The remaining notes are on the crystal's structure and ground state.", "Another structure of this formula, one from Alexandria in space group P6_3/mmc, lies 7 meV per atom below the crystal.", "In its magnetic order, a distortion strains the crystal by up to 0.6% and shifts atoms by up to 0.09 Å, which is averaged out in the structure that is given."]}, "run_times": {"this_property": ["Our DFT code, r²SCAN single point with electric field gradients, 2 runs (12 atoms, spin-polarised): 48 s (490 k-points) and 2.6 min (1,120 k-points) on 16 vCPUs.", "Our DFT code, r²SCAN single point (12 atoms, 500 k-points, spin-polarised): 98 s on 16 vCPUs (Intel Xeon).", "Together these used 80 vCPU-minutes."]}}